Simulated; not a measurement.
{"formula": "Y8RhGa2", "space_group": "C2/m", "property": "electric field gradients and quadrupole couplings", "method": {"name": "r²SCAN", "program": "dft", "known_error": "In our tests on 74 crystals, 83 quadrupole couplings of various elements lay typically 10% from the measured ones, and within 25% four times in five, though small ones can be far off."}, "notes": ["The gradients are for atoms at rest. Vzz is the tensor's principal value of largest size. A coupling is the size of eQVzz/h, for the isotope's tabulated quadrupole moment Q (Stone, IAEA, INDC(NDS)-0833, 2021). A site's number counts its element's sites in the structure's order."], "caution": "Some of these results are doubtful; see the notes after them.", "values": {"sites": {"Y1": {"Vzz_1e21_V_per_m2": -3.97, "asymmetry": 0.95}, "Y2": {"Vzz_1e21_V_per_m2": -7.15, "asymmetry": 0.08}, "Y3": {"Vzz_1e21_V_per_m2": -3.8, "asymmetry": 0.64}, "Y4": {"Vzz_1e21_V_per_m2": 2.57, "asymmetry": 0.69}, "Rh": {"Vzz_1e21_V_per_m2": -2.38, "asymmetry": 0.68}, "Ga": {"Vzz_1e21_V_per_m2": 3.77, "asymmetry": 0.13, "Vzz_axis": "at 50° to its shortest bond (to Y)", "isotope": "69Ga", "quadrupole_coupling_size_MHz": 15.6, "highest_NQR_line_MHz": 7.82}}}, "structure": {"cell": {"a": 18.713, "b": 4.91, "c": 6.613, "beta": 103.51}, "sites": [["Y", "4i", 0.0887, 0, 0.4546], ["Y", "4i", 0.1538, 0, 0.9864], ["Y", "4i", 0.2883, 0, 0.6709], ["Y", "4i", 0.4739, 0, 0.2115], ["Rh", "2a", 0, 0, 0], ["Ga", "4i", 0.3157, 0, 0.2456]], "relaxed_in": "r²SCAN", "starting_structure": "a calculated one from the Alexandria database"}, "ground_state": {"method": "r²SCAN", "program": "dft", "energy_above_hull_meV_per_atom": 80, "magnetic_order": "none"}, "notes_on_the_results": {"notes": ["By Löwdin's projections, Ga's p orbital along the axis of Vzz holds 0.88 electrons, and the two across it 0.93 each on average. These counts move charge from anions to cations, so they compare only between sites with like neighbours, and to about 0.03 electron. In our tests an imbalance of under 0.2 electron followed the gradient poorly.", "At Y1, Y2, Y3, Y4 and Rh, a coarser mesh of k-points may change the gradient by up to a quarter, or by 0.04 × 10²¹ V/m² where it is small.", "Where the asymmetry is near 1, Vzz's sign and axis say little."]}, "run_times": {"this_property": ["r²SCAN single point with electric field gradients, 2 runs (11 atoms): 10 s (320 k-points) and 23 s (756 k-points) on 16 vCPUs (AMD EPYC).", "r²SCAN single point (11 atoms, 320 k-points): 18 s on 16 vCPUs (AMD EPYC).", "Together these used 14 vCPU-minutes."]}}